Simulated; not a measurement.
{"material": "amorphous Si₇₆Sr₂₄ oxide", "nominal_atomic_percent": {"O": 63.77, "Si": 27.54, "Sr": 8.7}, "how_its_cells_were_made": "The learned potential PET-MAD-S 1.6 cooled 6 melts of about 101 atoms (starting temperature 3600 to 4500 K) at 80 to 99 K/ps, with its pressure corrected to DFT's, to 45% of their starting temperature, and then to 300 K in a few ps. VASP, in r²SCAN+rVV10 without spin, then relaxed each glass's atoms and volume at 0 K. Springs kept the hot anions from pairing. So fast a quench leaves more disorder than a real glass has, and the composition may really crystallise or unmix.", "cell": "Number 6 of 6. One cell's values scatter about the glass's.", "atoms_in_the_cell": {"O": 65, "Si": 28, "Sr": 9}, "structure": {"method": "A learned potential's quench, last relaxed in r²SCAN+rVV10 by our DFT code.", "cubic_cell_side_angstrom": 11.448, "positions_angstrom": {"O": [[6.64, 6.68, 8.39], [11.42, 10.96, 11.19], [2.84, 7.1, 9.45], [4.45, 1.35, 4.74], [4.01, 3.62, 9.25], [1.1, 5.03, 11.33], [11.09, 7.31, 4.17], [3.48, 8.24, 7.08], [2.16, 9.55, 3.32], [0.95, 7.51, 0.89], [4.49, 4.51, 3.16], [4.56, 9.24, 2.04], [7.53, 6.93, 5.87], [0.68, 4.69, 8.82], [9.55, 1.26, 10.32], [3.56, 3.0, 0.28], [7.0, 9.3, 9.7], [8.54, 0.7, 2.6], [5.96, 4.3, 0.95], [11.03, 5.52, 2.05], [8.25, 11.15, 5.13], [11.13, 0.75, 3.33], [6.37, 0.96, 6.49], [9.45, 10.06, 9.8], [4.12, 5.72, 7.63], [6.62, 7.63, 2.51], [8.04, 6.98, 10.56], [8.87, 5.31, 8.44], [10.37, 2.14, 1.26], [8.08, 4.14, 5.68], [4.46, 10.5, 5.99], [2.33, 10.24, 0.82], [4.48, 10.26, 8.57], [5.47, 2.14, 2.43], [5.89, 2.37, 10.52], [2.52, 3.75, 7.09], [7.9, 10.9, 7.81], [6.89, 4.67, 10.01], [1.67, 6.29, 7.07], [3.72, 0.18, 2.49], [7.87, 9.03, 0.71], [2.16, 5.41, 2.16], [3.88, 1.12, 7.41], [8.31, 9.61, 3.19], [10.29, 3.85, 10.62], [3.46, 6.56, 4.38], [0.58, 9.01, 7.95], [7.05, 4.05, 3.32], [3.76, 0.96, 10.03], [9.22, 5.45, 3.85], [4.28, 6.64, 1.77], [6.2, 11.28, 3.44], [6.05, 8.78, 7.0], [0.88, 11.03, 6.2], [0.04, 4.24, 6.27], [5.28, 3.59, 6.85], [5.67, 7.83, 0.03], [8.96, 1.6, 6.76], [8.56, 8.39, 7.82], [2.03, 11.02, 8.69], [1.05, 2.5, 10.31], [9.47, 2.83, 3.72], [8.14, 2.98, 0.27], [9.35, 7.49, 2.2], [11.04, 0.1, 8.48]], "Si": [[0.9, 5.95, 1.23], [3.52, 0.14, 8.66], [9.92, 1.58, 2.73], [1.18, 4.69, 7.27], [10.25, 6.46, 3.11], [0.45, 3.95, 10.24], [7.8, 11.09, 3.58], [4.24, 2.46, 10.42], [8.47, 4.04, 4.16], [7.74, 5.92, 9.35], [9.64, 2.54, 11.31], [6.76, 3.57, 11.18], [5.72, 3.72, 2.46], [0.72, 10.59, 7.72], [4.81, 0.66, 6.15], [8.28, 9.7, 8.77], [10.44, 11.36, 9.99], [7.14, 8.28, 10.93], [7.2, 7.67, 7.21], [2.99, 6.87, 7.9], [5.27, 7.89, 1.63], [7.93, 0.43, 6.53], [4.61, 9.41, 7.19], [4.96, 0.86, 3.27], [3.15, 10.09, 2.19], [8.03, 8.39, 2.19], [4.01, 4.06, 7.67], [3.49, 5.84, 3.0]], "Sr": [[7.55, 3.23, 7.76], [1.55, 8.46, 5.34], [1.45, 8.91, 10.33], [1.73, 1.23, 0.66], [3.64, 5.46, 11.06], [11.19, 1.69, 5.77], [5.67, 5.49, 5.35], [0.06, 9.64, 2.05], [9.82, 6.08, 6.34]]}}, "density": {"method": "The volume that VASP's r²SCAN+rVV10 gave after the learned potential's quench.", "known_error": "It was 4% from the measured density (root mean square) in 45 oxide glasses and dense films.", "g_per_cm3": 2.89}, "thermal_conductivity": {"method": "Calculated by the harmonic theory of Allen and Feldman, in r²SCAN+rVV10 without spin, by our plane-wave PAW DFT code. That relaxed the cell's atoms again at its volume, to 0.003 eV/Å, and found its force constants by perturbation theory, at 500 eV and Γ. They were interpolated to 4×4×4 wavevectors, with the long-ranged forces of the Born charges. A mode's diffusivity sums its couplings to the others by the heat flux, and we gave that sum's delta function a Gaussian's standard deviation of 1.3 meV, which is four spacings of the lower half of the modes. The modes have Bose–Einstein statistics, and the structure is frozen at every temperature. Anharmonicity, the long free paths of sound waves, any electrons' heat and a film's interfaces are left out.", "known_error": "It usually reads low, and it failed its check on films. For about 55 bulk oxide glasses at room temperature, it gave a median 0.8 of the measured value, and 0.65 to 1.1 for eight in ten. About a quarter of those were measured as diffusivities, which we multiplied by our own heat capacities. For 19 oxide and nitride films the median was 0.8 too, but that range was 0.5 to 1.6, and it predicted the changes between one laboratory's films no better than assuming none. In–Zn and In–Ga–Zn oxides read 0.45 to 0.75, and no oxide of Hf or Zr could be checked. Other temperatures are nearly unchecked, and the cold values can be much lower still, as Si₃N₄'s was at 100 K.", "at_300_k_w_per_m_k": 0.687, "along_x_y_and_z_at_300_k_w_per_m_k": [0.683, 0.794, 0.585], "by_temperature_w_per_m_k": {"100 K": 0.375, "150 K": 0.497, "200 K": 0.581, "250 K": 0.641, "300 K": 0.687, "400 K": 0.752, "500 K": 0.793, "600 K": 0.821}}, "dielectric_response": {"method": "Perturbation theory in r²SCAN+rVV10 by our DFT code, on a shifted 2×2×2 mesh, with the ions' part from the harmonic modes at Γ. One soft mode can dominate that part in a cell.", "known_error": "These weren't themselves checked against measurements. In 356 oxide cells both constants were a median 2% above those of a method in VASP, whose static constant erred by about 25% against measured oxides. That one was 1.6 to 1.8 times too high for five of nine films with much La or Zr, and only 0.4 to 0.6 of the four highest measured constants, those of Nb₂O₅, SrTa₂O₆, LaLuO₃ and a bismuth borate.", "electronic_dielectric_constant": 2.41, "static_dielectric_constant": 6.66, "mean_born_charges_e": {"O": -1.69, "Si": 3.15, "Sr": 2.4}}, "run_times": ["r²SCAN+rVV10 relaxation, perturbation theory with a field and Allen–Feldman sums in our DFT code (102 atoms): 570 s on 16 vCPUs (AMD EPYC)."]}